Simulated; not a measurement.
{"formula": "Ho5NiPb3", "space_group": "P6_3/mcm", "property": "orbital make-up of the electronic states", "method": {"name": "r²SCAN, with Löwdin's projections of the states", "program": "our DFT code", "known_error": "In our tests on 61 crystals, our DFT code and VASP agreed within 0.05 eV on a centre and 1 point on a share nine times in ten, but another choice of orbitals often changes a share by 10 to 60% of itself, and typically moves a centre by 0.1 eV, or by 0.3 for an early metal's d and 0.7 for a metal's p."}, "notes": ["Our DFT code projects the states on free atoms' orbitals, made orthogonal by Löwdin's method, and our own script averages over energy, so counts and shares are approximate.", "A shell's centre is the mean energy of the middle 80% of its filled states, over all its element's atoms, and its marks are the means around their 10% and 90% points. Its count includes its share of the bonds, so a formally empty shell has one too.", "Energies are from the Fermi level, and states are counted down to −12 eV, or −17 for Ho 5d, Pb 6s and Pb 6p. A shell may have gaps between its marks, so its centre is a mean and needn't be a level. Weight in a distant band can pull a mark far out, and the centre too.", "Densities of states are of both spins, and are converged to about 5%, except beside narrow peaks and in dips. Those at the Fermi level are averaged over about 0.1 eV, so beside a steep edge they take in its tail.", "The rest of the states lies in shells that aren't named, such as most elements' outer s, or in no orbital, as between the atoms. Most metals' empty p shells aren't projected on, so their neighbours' counts and shares take in part of that weight.", "The d shell of Ho is wide enough to take in part of the neighbours' states, so its weight in the filled states and at the Fermi level can be too high.", "These states are calculated without spin–orbit coupling, which would split Pb 6p.", "The remaining notes are on the crystal's structure and ground state.", "Ho is calculated as trivalent, with its 4f electrons held in the core, so their moment and levels are left out. Its PAW file is pslibrary's, regenerated with an added f projector that was set by agreement with VASP.", "The ground state's values with spin–orbit coupling are our DFT code's without it, plus the changes that VASP finds in r²SCAN, since our DFT code can't add it with our PAW files that hold 4f electrons in the core."], "values": {"filled_shells": {"Ho 5d": {"electrons_per_atom": 2.0, "centre_eV": -2.03, "lower_mark_eV": -6.0, "upper_mark_eV": -0.4}, "Ni 3d": {"electrons_per_atom": 8.9, "centre_eV": -2.11, "lower_mark_eV": -2.6, "upper_mark_eV": -1.2}, "Pb 6s": {"electrons_per_atom": 1.5, "centre_eV": -8.98, "lower_mark_eV": -9.7, "upper_mark_eV": -7.0}, "Pb 6p": {"electrons_per_atom": 3.1, "centre_eV": -2.22, "lower_mark_eV": -4.0, "upper_mark_eV": -0.8}}, "states_at_the_fermi_level_per_eV_per_atom": 0.73, "mean_states_per_eV_per_atom_in_ranges_from_the_fermi_level": {"−1.5 to 0 eV": 0.57, "−0.3 to 0 eV": 0.38, "0 to 0.3 eV": 0.78, "0 to 1.5 eV": 0.77}, "shares_at_the_fermi_level_percent": {"Ho 5d": 75, "Pb 6p": 10, "Ni 3d": 6, "Pb 6s": 1, "the rest": 9}, "states_at_the_fermi_level_per_eV_per_atom_of_its_element": {"Ho 5d": 0.98, "Ni 3d": 0.41, "Pb 6s": 0.017, "Pb 6p": 0.21}}, "structure": {"cell": {"a": 9.046, "c": 6.675}, "sites": [["Ho", "4d", "1/3", "2/3", 0], ["Ho", "6g", 0.2363, 0, 0.25], ["Ni", "2b", 0, 0, 0], ["Pb", "6g", 0.5997, 0, 0.25]], "relaxed_in": "r²SCAN", "starting_structure": "a calculated one from the Materials Project"}, "ground_state": {"method": "r²SCAN", "program": "our DFT code", "energy_above_hull_meV_per_atom": 13, "magnetic_order_without_4f_moments": "none"}, "notes_on_the_results": {"notes": ["Within 1.5 eV of the Fermi level the density of states, per eV and atom and averaged over about 0.1 eV, is highest (0.96) at +0.75 eV. It stays above half of that from −0.08 to +1.38 eV. Within 1.5 eV of the Fermi level it is lowest (0.26) at −0.25 eV."]}, "run_times": {"this_property": ["Our DFT code, r²SCAN single point with density of states (18 atoms, 150 k-points, 810-point k-mesh for the density of states): 51 s on 16 vCPUs (AMD EPYC)."]}}